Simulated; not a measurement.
{"formula": "Ti4AuC2Bi", "space_group": "P-6m2", "property": "relaxed structure and formation energy", "method": {"name": "r²SCAN", "program": "dft", "known_error": "On alloys and other crystals with few anions or none in our tests, it missed measured formation enthalpies by 0.05 eV per atom and volumes by 1.5% on average. Its competing phases and elements may have used any of our builds. Put on one zero, their energies agreed within 0.13 meV per atom in nine of ten, but about one magnetic run in fifty ended in another state."}, "notes": ["A learned potential took the relaxation's first steps, and DFT finished it. No distortion of lower symmetry was looked for, except any that an order of spins or orbitals brings, so the crystal may be unstable against one.", "The values with spin–orbit coupling rest on a further run, with no atom moved. All the others leave it out.", "The hull is built from a list of measured and predicted phases of these elements, in the same method. Most of those were relaxed by a learned potential and then loosely by DFT, which in a few left the potential's cell as it was.", "In our tests the cohesive energies of 22 transition metals missed by 0.4 eV per atom on average, and a compound carries its elements' errors in proportion.", "Without spin–orbit coupling, which lowers free atoms of Tl, Pb, Bi and Po, the cohesive energy is too high.", "The states at the Fermi level are averaged over about 0.1 eV.", "A label such as Ti1 counts that element's sites, in the structure's order.", "Our list of phases has no other structure of this formula, so none was compared."], "structure": {"cell": {"a": 3.179, "c": 13.57}, "sites": [["Ti", "2g", 0, 0, 0.3251], ["Ti", "2h", "1/3", "2/3", 0.1615], ["Au", "1a", 0, 0, 0], ["C", "2i", "2/3", "1/3", 0.2445], ["Bi", "1d", "1/3", "2/3", 0.5]], "relaxed_in": "r²SCAN", "before_relaxation": {"source": "a calculated one from the Open Quantum Materials Database", "space_group": "P-6m2", "cell": {"a": 3.185, "c": 13.646}, "sites": [["Ti", "2g", 0, 0, 0.3257], ["Ti", "2h", "1/3", "2/3", 0.1626], ["Au", "1a", 0, 0, 0], ["C", "2i", "2/3", "1/3", 0.2448], ["Bi", "1d", "1/3", "2/3", 0.5]]}}, "values": {"formation_energy_eV_per_atom": -0.642, "energy_above_hull_meV_per_atom": 77, "cohesive_energy_eV_per_atom": 5.6, "band_gap_eV": 0.0, "states_at_fermi_level_per_eV_per_atom": 0.6, "unenhanced_sommerfeld_coefficient_mJ_per_K2_per_mol_of_atoms": 1.41, "density_g_per_cm3": 8.69, "volume_Å3_per_atom": 14.84, "magnetic_order": "none", "formation_energy_with_spin_orbit_eV_per_atom": -0.64, "band_gap_with_spin_orbit_eV": 0.0, "states_at_fermi_level_with_spin_orbit_per_eV_per_atom": 0.51, "dimensions_of_bonding": 3, "is_polar": false, "nearest_neighbours_Å": {"Ti–C": 2.14, "Ti–Au": 2.86, "Ti–Bi": 3.0}, "neighbours": {"Ti1": "3 C at 2.14 Å, 9 Ti (3 at 2.88 and 6 at 3.18 Å) and 3 Bi at 3.00 Å", "Ti2": "3 C at 2.15 Å, 3 Au at 2.86 Å and 9 Ti (3 at 2.88 and 6 at 3.18 Å)", "Au": "6 Ti at 2.86 Å and 6 Au at 3.18 Å [anticuboctahedron]", "C": "6 Ti (3 at 2.14 and 3 at 2.15 Å) [CTi₆ octahedron, angles 84 to 96°]", "Bi": "6 Ti at 3.00 Å and 6 Bi at 3.18 Å [anticuboctahedron]"}, "lowest_mixture_of_other_formulas": [{"formula": "Ti2AuC", "space_group": "Cmcm", "share_of_atoms": 0.5, "formation_energy_eV_per_atom": -0.765, "structure_is_from": "OQMD"}, {"formula": "Ti2CBi", "space_group": "P2_1/m", "share_of_atoms": 0.5, "formation_energy_eV_per_atom": -0.673, "structure_is_by_analogy": true}], "energy_above_that_mixture_meV_per_atom": 77}, "notes_on_the_results": {"notes": ["Through its 3 C, each Ti shares edges with 3 Ti, and corners with 9 Ti (Ti–C–Ti 95 to 179°). That count leaves out Au and Bi.", "The formation energy is relative to ω-Ti (lower in r²SCAN than its usual form), fcc Au, graphite and rhombohedral Bi.", "No lower state came from starting with parallel or opposed spins. The first, coarse run had moments, which died in the relaxation."]}, "run_times": {"relaxation_and_ground_state": ["The learned potential PET-MAD, first guess at the structure, which DFT may not use (8 atoms): 14 s on 4 vCPUs (Intel Xeon).", "r²SCAN single point, 10 runs: from 9 s (8 atoms, 363 k-points, light settings) to 47 s (16 atoms, 242 k-points, spin-polarised, light settings) on 4 vCPUs (AMD EPYC), summing to 3.1 min.", "r²SCAN single point, 2 runs (16 atoms, 288 k-points, spin-polarised, light settings): 21 to 24 s each on 16 vCPUs (AMD EPYC).", "r²SCAN relaxation, 2 runs (8 atoms, 432 k-points, spin-polarised, 5 steps): 12 to 13 s each on 16 vCPUs (AMD EPYC).", "r²SCAN single point with band energies (8 atoms, 432 k-points, bands at 164 k-points): 31 s on 4 vCPUs (AMD EPYC).", "r²SCAN single point with density of states (8 atoms, 243 k-points, 1,944-point k-mesh for the density of states): 23 s on 4 vCPUs (AMD EPYC).", "r²SCAN+SOC single point with density of states (8 atoms, 243 k-points, 1,944-point k-mesh for the density of states): 18 s on 16 vCPUs (AMD EPYC).", "Together these used 40 vCPU-minutes."]}}